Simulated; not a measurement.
{"series": "Reduction of Cu(II) with n × phosphate, at a net charge of +2 − n, to Cu(I), with no proton", "what_changes": "the number of ligands, n", "about": "These values are gathered from the members' own records, and the series may have further members that aren't given here. A pair of members is compared in the methods that have both. The methods disagree on it if two put it in opposite orders, each by more than any stated margin, and it's otherwise too close to tell if one is within that margin. Signs are counted likewise. A percentage is null where the mean size is within the margin. Agreement between methods doesn't show that they're right.", "quantities": [{"quantity": "standard potential against the hydrogen electrode, in V, with 12 outer waters", "methods_and_checks": ["Single points in def2-TZVPD and SMD water, with any CCSD(T) in a local approximation (DLPNO) and near its basis limit, on B3LYP-D4's structures and vibrations of the lowest forms that a learned potential proposed, at 25 °C. Any CCSD(T) has ωB97M-V's outer waters. All methods share their arrangements, which scatter by about 6 kJ/mol a solute, so small differences between members may be chance. Against 76 potentials that were measured, or follow from measured constants, ωB97M-V's values with 12 outer waters were 0.20 V off on average (34% of their mean size), with a mean error of +0.12. The other methods' average misses were: PBE0-D3(BJ) 0.19, r²SCAN-D4 0.31, CCSD(T) 0.08 (on 12). Between like-charged cases that differ only in the ion or the ligand, the 104 changes were off by 35% of their measured mean size, and 96% of the 83 of 0.2 V or more had the right sign. Within one oxidation state, the 46 changes were off by 14% of their measured mean size, and 100% of the 35 of 0.2 V or more had the right sign. The check of ωB97M-V, whose marks were 0.3 V, 50% and 85%, was passed."], "members": [{"member": "n = 1", "note": "[Cu(H₂PO₄)(H₂O)₄]⁺ + e⁻ ⇌ [Cu(H₂PO₄)(H₂O)₂] + 2 H₂O.", "ωB97M-V": 0.2, "PBE0-D3(BJ)": 0.38, "r²SCAN-D4": 0.08}, {"member": "n = 2", "note": "[Cu(H₂PO₄)₂(H₂O)₃] + e⁻ ⇌ [Cu(H₂PO₄)₂(H₂O)]⁻ + 2 H₂O.", "ωB97M-V": -0.12, "PBE0-D3(BJ)": -0.09, "r²SCAN-D4": -0.33}], "agreement": {"margin": 0.05, "all methods": {"on_each_member's_sign": {"agree": 2, "disagree": 0}, "on_each_pair's_order": {"agree": 1, "disagree": 0}}, "PBE0-D3(BJ) against ωB97M-V": {"on_each_member's_sign": {"agree": 2, "disagree": 0}, "on_each_pair's_order": {"agree": 1, "disagree": 0}, "mean_difference": 0.105, "mean_absolute_difference_as_percent_of_the_mean_size": 65.6, "mean_absolute_difference_in_changes_between_members_as_percent_of_their_mean_size": 46.9}, "r²SCAN-D4 against ωB97M-V": {"on_each_member's_sign": {"agree": 2, "disagree": 0}, "on_each_pair's_order": {"agree": 1, "disagree": 0}, "mean_difference": -0.165, "mean_absolute_difference_as_percent_of_the_mean_size": 103.1, "mean_absolute_difference_in_changes_between_members_as_percent_of_their_mean_size": 28.1}}}, {"quantity": "standard potential against the hydrogen electrode, in V, with no outer waters", "methods_and_checks": ["Single points in def2-TZVPD and SMD water, with any CCSD(T) in a local approximation (DLPNO) and near its basis limit, on B3LYP-D4's structures and vibrations of the lowest forms that a learned potential proposed, at 25 °C. Each species' form was chosen by ωB97M-V, allowing for outer waters, and so needn't be its lowest without them, or in another method. Against 76 potentials that were measured, or follow from measured constants, ωB97M-V's values with no outer waters were 0.47 V off on average (83% of their mean size), with a mean error of +0.43. The other methods' average misses were: PBE0-D3(BJ) 0.36, r²SCAN-D4 0.27, LC-ωPBE-D3(BJ) 0.44, CCSD(T) 0.29 (on 12). Between like-charged cases that differ only in the ion or the ligand, the 104 changes were off by 29% of their measured mean size, and 99% of the 83 of 0.2 V or more had the right sign. Within one oxidation state, the 46 changes were off by 18% of their measured mean size, and 100% of the 35 of 0.2 V or more had the right sign. The check of ωB97M-V, whose marks were 0.3 V, 50% and 85%, was missed."], "members": [{"member": "n = 1", "note": "[Cu(H₂PO₄)(H₂O)₅]⁺ + e⁻ ⇌ [Cu(H₂PO₄)(H₂O)₃] + 2 H₂O.", "ωB97M-V": 0.49, "PBE0-D3(BJ)": 0.3, "r²SCAN-D4": 0.1, "LC-ωPBE-D3(BJ)": 0.55}, {"member": "n = 2", "note": "[Cu(H₂PO₄)₂(H₂O)₄] + e⁻ ⇌ [Cu(H₂PO₄)₂(H₂O)]⁻ + 3 H₂O.", "ωB97M-V": 0.44, "PBE0-D3(BJ)": 0.27, "r²SCAN-D4": 0.03, "LC-ωPBE-D3(BJ)": 0.54}], "agreement": {"margin": 0.05, "all methods": {"on_each_member's_sign": {"agree": 1, "disagree": 0, "too_close_to_tell": 1}, "on_each_pair's_order": {"agree": 0, "disagree": 0, "too_close_to_tell": 1}}, "PBE0-D3(BJ) against ωB97M-V": {"on_each_member's_sign": {"agree": 2, "disagree": 0}, "on_each_pair's_order": {"agree": 0, "disagree": 0, "too_close_to_tell": 1}, "mean_difference": -0.18, "mean_absolute_difference_as_percent_of_the_mean_size": 38.7, "mean_absolute_difference_in_changes_between_members_as_percent_of_their_mean_size": null}, "r²SCAN-D4 against ωB97M-V": {"on_each_member's_sign": {"agree": 1, "disagree": 0, "too_close_to_tell": 1}, "on_each_pair's_order": {"agree": 0, "disagree": 0, "too_close_to_tell": 1}, "mean_difference": -0.4, "mean_absolute_difference_as_percent_of_the_mean_size": 86.0, "mean_absolute_difference_in_changes_between_members_as_percent_of_their_mean_size": null}, "LC-ωPBE-D3(BJ) against ωB97M-V": {"on_each_member's_sign": {"agree": 2, "disagree": 0}, "on_each_pair's_order": {"agree": 0, "disagree": 0, "too_close_to_tell": 1}, "mean_difference": 0.08, "mean_absolute_difference_as_percent_of_the_mean_size": 17.2, "mean_absolute_difference_in_changes_between_members_as_percent_of_their_mean_size": null}}}]}